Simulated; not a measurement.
{"material": "amorphous Si₄₀Y₃₂Al₂₈ oxynitride with 13% N", "nominal_atomic_percent": {"Al": 10.78, "N": 7.99, "O": 53.49, "Si": 15.41, "Y": 12.33}, "how_its_cells_were_made": "The learned potential PET-MAD-S 1.6 cooled 6 melts of about 100 atoms (starting temperature 3800 to 4300 K) at 83 to 94 K/ps, with its pressure corrected to DFT's, to 45% of their starting temperature, and then to 300 K in a few ps. VASP, in r²SCAN+rVV10 without spin, then relaxed each glass's atoms and volume at 0 K. Springs kept the hot anions from pairing. So fast a quench leaves more disorder than a real glass has, and the composition may really crystallise or unmix.", "cells": 6, "density": {"method": "The volume that VASP's r²SCAN+rVV10 gave after the learned potential's quench.", "known_error": "It was 4% from the measured density (root mean square) in 45 oxide glasses and dense films.", "g_per_cm3": 3.62}, "thermal_conductivity": {"method": "Calculated by the harmonic theory of Allen and Feldman, in r²SCAN+rVV10 without spin, by our plane-wave PAW DFT code. That relaxed each cell's atoms again at its volume, to 0.003 eV/Å, and found its force constants by perturbation theory, at 500 eV and Γ. They were interpolated to 4×4×4 wavevectors, with the long-ranged forces of the Born charges. A mode's diffusivity sums its couplings to the others by the heat flux, and we gave that sum's delta function a Gaussian's standard deviation of 1.3 to 1.4 meV, which is four spacings of the lower half of the modes. The modes have Bose–Einstein statistics, and the structure is frozen at every temperature. Anharmonicity, the long free paths of sound waves, any electrons' heat and a film's interfaces are left out.", "known_error": "It usually reads low, and it failed its check on films. For about 55 bulk oxide glasses at room temperature, it gave a median 0.8 of the measured value, and 0.65 to 1.1 for eight in ten. About a quarter of those were measured as diffusivities, which we multiplied by our own heat capacities. For 19 oxide and nitride films the median was 0.8 too, but that range was 0.5 to 1.6, and it predicted the changes between one laboratory's films no better than assuming none. In–Zn and In–Ga–Zn oxides read 0.45 to 0.75, and no oxide of Hf or Zr could be checked. Other temperatures are nearly unchecked, and the cold values can be much lower still, as Si₃N₄'s was at 100 K.", "numerical_tests": "In tests on three to fourteen oxide cells each, other k-points, a higher cutoff or HSE06 moved the value at 300 K by under 2%. Twice the atoms moved Al₂O₃'s by 2%, and SiO₂'s by −1 ± 8%. VASP's force constants, with our own sum, agreed within 3% in two cells.", "cautions": ["Some of these results are doubtful; see the notes after them."], "at_300_k_w_per_m_k": 0.875, "its_standard_error_over_the_cells": 0.01, "by_cell_at_300_k_w_per_m_k": {"1": 0.901, "2": 0.855, "3": 0.913, "4": 0.894, "5": 0.818, "6": 0.87}, "thermal_diffusivity_at_300_k_mm2_per_s": 0.408, "by_temperature_w_per_m_k": {"100 K": 0.43, "150 K": 0.603, "200 K": 0.725, "250 K": 0.812, "300 K": 0.875, "400 K": 0.958, "500 K": 1.01, "600 K": 1.04}, "notes_on_the_results": {"cautions": ["In cell 4, some interpolated modes away from Γ are imaginary, and are left out."]}}, "minimum_thermal_conductivity": {"method": "Cahill and Pohl's formula, for comparison, with the speeds of sound from Voigt's averages of VASP's r²SCAN+rVV10 elastic constants. For those a learned potential proposed how the ions follow a strain.", "known_error": "For about 75 oxides and nitrides, the value at 300 K was a median 1.0 times the measured one, and 0.7 to 1.6 for eight in ten. Such cells' Young's moduli average about a fifth under the measured ones, so the speeds are probably a tenth low.", "longitudinal_and_transverse_speeds_km_per_s": [6.44, 3.44], "at_300_k_w_per_m_k": 1.1, "at_high_temperature_w_per_m_k": 1.4}, "thermodynamics": {"method": "Our harmonic sums over the same r²SCAN+rVV10 modes of our DFT code, at constant volume.", "known_error": "They weren't checked against measurements. They leave out anharmonicity, expansion, the glass transition and the configurational entropy.", "heat_capacity_j_per_g_k": {"100 K": 0.217, "150 K": 0.342, "200 K": 0.444, "250 K": 0.527, "300 K": 0.592, "400 K": 0.685, "500 K": 0.745, "600 K": 0.783}, "vibrational_entropy_at_300_k_j_per_k_and_mole_of_atoms": 15.9, "zero_point_energy_mev_per_atom": 88.1}, "vibrations": {"method": "Our sums over the same harmonic r²SCAN+rVV10 modes and Allen–Feldman diffusivities of our DFT code, with the cells pooled. A participation ratio is 1 where all atoms share a mode's energy equally.", "known_error": "They weren't checked against measurements. In four cells of various glasses, VASP's wavenumbers agreed within about 5 cm⁻¹ (root mean square). So small a cell describes the lowest band poorly, and overstates a localised mode's participation ratio.", "columns": ["per cent of the modes", "their mean diffusivity in mm²/s", "per cent of the conductivity at 300 K", "their mean participation ratio at Γ", "per cent of the infrared intensity at Γ, by the Born charges of every cell"], "by_wavenumber_per_cm": {"0 to 100": [5.5, 0.794, 16.1, 0.22, 0.8], "100 to 200": [14.9, 0.555, 29.2, 0.35, 3.4], "200 to 300": [14.7, 0.421, 20.4, 0.44, 6.0], "300 to 400": [13.3, 0.345, 13.5, 0.44, 8.2], "400 to 500": [12.3, 0.312, 9.8, 0.4, 12.0], "500 to 600": [8.9, 0.26, 5.0, 0.35, 8.8], "600 to 700": [6.9, 0.214, 2.6, 0.27, 8.3], "700 to 800": [5.1, 0.151, 1.1, 0.16, 8.6], "800 to 900": [5.7, 0.141, 0.9, 0.12, 14.2], "900 to 1000": [6.3, 0.151, 0.8, 0.13, 14.2], "1000 to 1100": [4.5, 0.196, 0.6, 0.1, 11.2], "1100 to 1200": [1.9, 0.117, 0.1, 0.05, 4.2], "1200 to 1300": [0.1, 0.024, 0.0, 0.02, 0.2]}}, "dielectric_response": {"method": "Perturbation theory in r²SCAN+rVV10 by our DFT code, on a shifted 2×2×2 mesh, with the ions' part from the harmonic modes at Γ. One soft mode can dominate that part in a cell, so these are medians over every cell.", "known_error": "These weren't themselves checked against measurements. In 356 oxide cells both constants were a median 2% above those of a method in VASP, whose static constant erred by about 25% against measured oxides. That one was 1.6 to 1.8 times too high for five of nine films with much La or Zr, and only 0.4 to 0.6 of the four highest measured constants, those of Nb₂O₅, SrTa₂O₆, LaLuO₃ and a bismuth borate.", "electronic_dielectric_constant": 3.14, "static_dielectric_constant": 10.3, "mean_born_charges_e": {"Al": 2.75, "N": -2.28, "O": -1.96, "Si": 3.18, "Y": 3.64}}, "run_times": ["r²SCAN+rVV10 relaxation, perturbation theory with a field and Allen–Feldman sums in our DFT code, 6 runs (99 to 101 atoms): 416 to 562 s each on 16 vCPUs (AMD EPYC)."]}